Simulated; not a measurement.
{"formula": "Ti5NbRu4", "space_group": "P4/mmm", "property": "plasma frequency and Fermi velocity", "method": {"name": "r²SCAN", "program": "The DFT code and BoltzTraP2 26.3.1", "known_error": "In our tests on 28 metals, its plasma frequencies missed the measured ones by 13% in the median and were mostly too high, most of all in the magnets Fe and FeSn, at 1.7 and 2.6 times the measured."}, "notes": ["BoltzTraP2 interpolated the bands from 891 irreducible k-points. The sums over the Fermi surface are at 300 K, without spin–orbit coupling. The plasma frequency is Drude's, unscreened. All electrons are taken to have one mean free path λ, which isn't calculated. Correlations that make electrons heavier are left out."], "values": {"plasma_frequency_eV": 4.08, "rms_fermi_velocity_1e5_m_per_s": 4.36, "resistivity_times_mean_free_path_1e-16_ohm_m2": 14.0, "lowest_plasma_frequency_eV": 3.06, "highest_plasma_frequency_eV": 4.5, "resistivity_times_mean_free_path_along_best_axis_1e-16_ohm_m2": 11.4, "resistivity_times_mean_free_path_along_worst_axis_1e-16_ohm_m2": 25.3}, "structure": {"cell": {"a": 3.07, "c": 15.937}, "sites": [["Ti", "1a", 0, 0, 0], ["Ti", "2g", 0, 0, 0.1925], ["Ti", "2g", 0, 0, 0.3839], ["Nb", "1d", 0.5, 0.5, 0.5], ["Ru", "2h", 0.5, 0.5, 0.0963], ["Ru", "2h", 0.5, 0.5, 0.2893]], "relaxed_in": "r²SCAN", "starting_structure": "a calculated one from the Alexandria database"}, "ground_state": {"method": "r²SCAN", "program": "dft", "energy_above_hull_meV_per_atom": 16, "magnetic_order": "none"}, "notes_on_the_results": {"notes": ["The plasma frequency is 4.50 eV in the ab plane and 3.06 along c, with a root mean square of 4.08. On their own k-mesh, these sums have 0.50 states per eV and atom at the Fermi level.", "The resistivity times λ is 11.4 × 10⁻¹⁶ Ω m² in the ab plane and 25.3 along c, with a harmonic mean of 14.0."]}, "run_times": {"this_property": ["r²SCAN single point with band energies (10 atoms, 324 k-points, bands at 63 k-points): 17 s on 4 vCPUs (AMD EPYC).", "r²SCAN single point with band energies, 6 runs (10 atoms, 324 k-points): from 10 s (bands at 144 k-points) to 21 s (bands at 891 k-points) on 16 vCPUs (AMD EPYC), summing to 92 s.", "BoltzTraP2, band interpolation and Boltzmann transport, 4 runs (10 atoms, 7 bands): from 4 s (63 irreducible k-points) to 15 s (891 irreducible k-points) on 4 vCPUs (AMD EPYC), summing to 34 s.", "Together these used 28 vCPU-minutes."]}}